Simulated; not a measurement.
{"formula": "Ba3Bi(BO3)3", "space_group": "R-3", "property": "lattice thermal conductivity", "of": {"temperature_K": 600}, "method": {"name": "the phonons' Boltzmann equation with three-phonon, four-phonon and isotope scattering, and wave-like tunnelling between branches, on forces from r²SCAN", "program": "The DFT code, phono3py 4.13 and FourPhonon 1.3, with our own scripts for the force constants", "known_error": "In our tests near 300 K, some in PBEsol, crystals that were too anharmonic for this method or had imaginary modes came out at 0.3 to 4 times the measured value."}, "notes": ["The crystal is taken as perfectly ordered, and any mixing of its elements on one kind of site, as in a solid solution, would usually lower the conductivity, and greatly if their masses differ widely.", "An element's sites are numbered in the order in which the structure lists them.", "Wavevectors q are in the reciprocal axes of the conventional cell. After ≡ comes the shortest equivalent one.", "The vibrations are calculated without spin–orbit coupling, which can shift them with such heavy atoms.", "The remaining notes are on the crystal's structure and ground state.", "With spin–orbit coupling a gap in r²SCAN is usually too narrow, so it needn't be nearer the real one than the gap without."], "caution": "Some of these results are doubtful; see the notes after them.", "values": {"conductivity_W_per_m_K": null}, "structure": {"cell": {"a": 12.983, "c": 9.657}, "sites": [["Ba", "18f", 0.0394, 0.4667, 0.3074], ["Bi", "3a", 0, 0, 0], ["Bi", "3b", 0, 0, 0.5], ["B", "18f", 0.0576, 0.1968, 0.2381], ["O", "18f", 0.0058, 0.2569, 0.1839], ["O", "18f", 0.0386, 0.879, 0.1554], ["O", "18f", 0.0535, 0.1775, 0.3804]], "relaxed_in": "r²SCAN", "starting_structure": "a guess, made by putting other elements into another crystal's structure, and relaxing or resizing it with learned potentials"}, "ground_state": {"method": "r²SCAN", "program": "dft", "energy_above_hull_meV_per_atom": 0, "magnetic_order": "none"}, "notes_on_the_results": {"notes": ["The conductivity isn't settled, since at 600 K the calculated widths of its phonons are on average 16.5% of their frequencies, counting none as over 100%, and we trust this perturbation theory only up to 8%. Without four-phonon scattering, whose calculated rates are unsure once they are so high, the mean width would be 9.3%. The fitted force constants give no imaginary phonon.", "The solution itself came to 0.82 W/(m K), as a mean over directions. That and the figures below may be far off, and count as no values. In our tests, crystals that were too anharmonic mostly came out at 0.4 to 0.9 times their measured conductivities, but CuI at 4 times. The force constants were fitted to the forces in 48 randomly displaced supercells, with Born charges found by perturbation theory with r²SCAN.", "By direction, the solution came to 0.73 W/(m K) in the plane of a and b, and 1.01 along c.", "The heat capacity is 2.48 MJ/(m³ K). In displacements as large as classical thermal motion's, the cubic forces are 20% of the harmonic ones. The strongest bonds set that figure, which says little of a loosely held atom. Over all the modes, most of which carry little heat, the phonons' widths are on average 16.5% of their frequencies, and would be 9.3% without four-phonon scattering. Four-phonon collisions make 32% of the scattering of those that carry the heat.", "Half of the heat is carried by phonons below 37 cm⁻¹, and nine tenths below 228, in a spectrum that reaches 1312 and whose widest gap runs from 910 to 1136. Half is carried by free paths of over 6.2 nm, in modes that hold 0.42% of the heat capacity. Half is carried by phonons that are faster than 2.2 km/s, and half by those that live longer than 1.9 ps. These medians follow whichever modes still carry the heat, so more scattering can raise them.", "By frequency, in steps of 100 cm⁻¹ from zero, the shares of the heat are 84, 5, 5, 1, 0 and 1%, with 4% above 600. By branch, counted from the lowest at each wavevector, the first 6 carry 25, 30, 18, 4, 1 and 1%, and the other 90 together 22%.", "These are the 8 modes with the largest shares of the heat on this mesh of 135 wavevectors, each with its number of equivalent wavevectors, its frequency, speed and lifetime, and their joint share: branch 2 at q = (1/3, 0, 0), ×6, 27 cm⁻¹, 2.7 km/s, 3.9 ps, 9.2%; branch 3 at q = (1/3, 0, 0), ×6, 41 cm⁻¹, 3.7 km/s, 1.9 ps, 8.7%; branch 1 at q = (0, 1/3, 1/5), ×6, 27 cm⁻¹, 2.2 km/s, 4.3 ps, 5.6%; branch 1 at q = (1/3, 0, 0), ×6, 20 cm⁻¹, 2.1 km/s, 3.8 ps, 5.4%; branch 2 at q = (0, 1/3, 1/5), ×6, 28 cm⁻¹, 2.1 km/s, 4.2 ps, 4.9%; branch 2 at q = (1/3, 0, 1/5), ×6, 30 cm⁻¹, 2.5 km/s, 2.9 ps, 4.6%; branch 1 at q = (1/3, 0, 1/5), ×6, 29 cm⁻¹, 2.4 km/s, 2.7 ps, 4.0%; branch 3 at q = (0, 0, 1/5), ×2, 35 cm⁻¹, 4.7 km/s, 2.3 ps, 3.8%. The modes nearest Γ also stand for the longer waves that the mesh misses, so their shares, and those of the lowest frequencies, depend on the mesh. The four-phonon rates are sampled at random, so the lifetime and share of a mode that is scattered mostly that way can be far off.", "It would be 15% higher without four-phonon scattering, the same with one isotope of each element, and the same by relaxation times. Tunnelling between modes gives 71% of it, or 0.59 W/(m K), which is left out of the shares of the heat above. Our own correction for the longest sound waves, which phono3py's mesh samples poorly, gives 6% of the conductivity. In grains of 100 nm, whose walls scatter every phonon, it is 0.81 W/(m K), or 99% as much. That includes 0.59 W/(m K) of tunnelling, which was calculated again with the walls' scattering added to the modes' widths. Of the heat in those grains, tunnelling aside, half is carried below 41 cm⁻¹ and nine tenths below 235, and the lowest three branches carry 71%. With tunnelling, the conductivity within such a grain is 0.71 W/(m K) along a, 0.71 along b and 0.99 along c. Tunnelling isn't calculated again for the mean values without four-phonon scattering and with one isotope of each element, but is held at 0.59 W/(m K).", "By the fitted force constants, the lowest optical mode at Γ is 54 cm⁻¹, with 50% of its kinetic energy on Bi (34% on Bi2 and 16% on Bi1), 31% on O (20% on O3) and 16% on Ba; and the lowest mode of the waves that double the cell, at q = (0, 1/2, 1) ≡ (1/2, 1/2, 0), is 25 cm⁻¹, with 43% of its kinetic energy on Bi (24% on Bi2 and 19% on Bi1), 36% on O (28% on O3) and 16% on Ba. Under 40 cm⁻¹ the fit can be off by tens of cm⁻¹, and can hide a weak instability. A mode can be low because its atoms are heavy, so these shares needn't show which atom is held most loosely.", "At 600 K its phonons are strongly damped. Heat then also shifts their frequencies, which is left out, and can change the value by a third or more.", "A separate calculation of its harmonic spectrum, by frozen waves, found no imaginary mode at its own wavevectors.", "The remaining notes are on the crystal's structure and ground state.", "Without spin–orbit coupling, a wide gap in r²SCAN of an oxide of Bi is typically within about 10% of the measured edge of absorption."]}, "run_times": {"this_property": ["Drawing of randomly displaced supercells: 3 s on 4 vCPUs (AMD EPYC).", "r²SCAN single point, 52 runs: from 9 s (96 atoms, 2 k-points) to 2.4 min (160 atoms, 2×2×2 k-mesh) on 16 vCPUs (Intel Xeon), summing to 25 min.", "r²SCAN DFPT permittivity and Born charges with their ground state (32 atoms, 3×3×3 k-mesh, further k-points of its own for the field's response): 47 s on 16 vCPUs (Intel Xeon).", "phono3py and FourPhonon, phonon Boltzmann transport with three-phonon scattering and randomly sampled four-phonon processes, after a fit of force constants to given forces (32 atoms, 135 three-phonon q-points): 6.1 min on 16 vCPUs (AMD EPYC).", "Together these used 8.4 vCPU-hours."]}}